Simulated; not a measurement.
{"formula": "Zr2SbP", "space_group": "P6_3/mmc", "property": "phonon spectrum", "method": {"name": "harmonic phonons by finite displacements in r²SCAN", "program": "The DFT code for the forces and phonopy 4.13 for the interpolation, with our own scripts for the force constants and sums", "known_error": "In our tests on crystals that r²SCAN makes metals without moments, the entropy at 298 K was typically 2% from the measured one and at worst 13% too low (13 crystals), the highest optical frequency at Γ, without any longitudinal shift, typically 4% and at worst 14% (14), and the zone's boundary wasn't tested."}, "notes": ["The force constants are from frozen waves at 8 distinct wavevectors, on a superlattice that is at least 15 Å across.", "The electrons are smeared by 0.15 eV, which weakens any anomaly that comes from the Fermi surface.", "The sums over the modes are given whether or not the crystal survives to each temperature, and leave out anharmonicity, thermal expansion and the electrons' part.", "The k-points can move a metal's low modes far: in our tests a denser mesh raised one by half in one metal, and made a large imaginary one real in another.", "An instability that the Fermi surface causes between the calculated wavevectors could be missed, as could a weak one to a uniform strain.", "The Debye temperature is that of a Debye spectrum with the same mean frequency, and can lie far from the usual one, which rests on the sound waves.", "The dispersion's lines are in the reciprocal axes of the conventional cell, and run from Γ up to the wave that doubles the primitive cell. A point with * is interpolated, which is least sure for the lowest branches, and can make a real mode imaginary.", "The values leave out spin–orbit coupling."], "structure": {"cell": {"a": 3.843, "c": 13.328}, "sites": [["Zr", "4f", "1/3", "2/3", 0.6029], ["Sb", "2c", "1/3", "2/3", 0.25], ["P", "2a", 0, 0, 0]], "relaxed_in": "r²SCAN", "starting_structure": "a calculated one from the Materials Project"}, "values": {"has_imaginary_modes": false, "highest_frequency_cm-1": 379, "optical_frequencies_at_gamma_cm-1": [93, 93, 101, 101, 122, 135, 150, 150, 173, 173, 180, 180, 195, 213, 216, 352, 355, 367, 367, 369, 369], "frequencies_at_zone_boundary_cm-1": {"A": [51, 51, 51, 51, 68, 68, 133, 133, 133, 133, 174, 174, 178, 178, 178, 178, 218, 218, 352, 352, 368, 368, 368, 368], "M": [104, 105, 110, 113, 122, 129, 144, 150, 164, 164, 165, 166, 173, 173, 178, 191, 192, 200, 336, 337, 360, 365, 374, 379], "L": [107, 107, 112, 112, 120, 120, 155, 155, 158, 158, 165, 165, 171, 171, 187, 187, 197, 197, 337, 337, 363, 363, 377, 377]}, "dispersion_cm-1": {"(ζ, 0, 0)": {"ζ = 0": [0, 0, 0, 93, 93, 101, 101, 122, 135, 150, 150, 173, 173, 181, 181, 195, 213, 216, 352, 355, 367, 367, 369, 369], "ζ = 1/8*": [34, 50, 64, 82, 86, 96, 106, 147, 148, 151, 152, 161, 171, 181, 182, 198, 211, 212, 349, 351, 369, 369, 370, 371], "ζ = 1/4": [68, 76, 86, 104, 104, 112, 122, 138, 149, 156, 169, 170, 171, 180, 180, 197, 204, 206, 343, 345, 367, 369, 372, 376], "ζ = 3/8*": [94, 96, 108, 110, 118, 119, 141, 143, 160, 161, 167, 168, 173, 177, 189, 189, 195, 201, 338, 339, 363, 367, 374, 378], "ζ = 1/2": [104, 105, 110, 113, 122, 129, 144, 150, 164, 164, 165, 166, 173, 173, 178, 191, 192, 200, 336, 337, 360, 365, 374, 379]}, "(ζ, ζ, 0)": {"ζ = 0": [0, 0, 0, 93, 93, 101, 101, 122, 135, 150, 150, 173, 173, 181, 181, 195, 213, 216, 352, 355, 367, 367, 369, 369], "ζ = 1/6*": [77, 83, 103, 105, 105, 116, 127, 137, 158, 158, 163, 171, 178, 180, 182, 197, 200, 201, 341, 343, 369, 370, 370, 374], "ζ = 1/4": [93, 112, 115, 115, 117, 130, 130, 153, 155, 158, 162, 170, 174, 177, 185, 188, 190, 192, 334, 336, 367, 369, 369, 373], "ζ = 1/3*": [104, 114, 114, 115, 125, 126, 126, 158, 159, 159, 160, 171, 174, 174, 177, 177, 191, 191, 331, 334, 368, 368, 371, 371], "ζ = 1/2": [104, 105, 110, 113, 122, 129, 144, 150, 164, 164, 165, 166, 173, 173, 178, 191, 192, 200, 336, 337, 360, 365, 374, 379]}, "(0, 0, ζ)": {"ζ = 0": [0, 0, 0, 93, 93, 101, 101, 122, 135, 150, 150, 173, 173, 181, 181, 195, 213, 216, 352, 355, 367, 367, 369, 369], "ζ = 1/8*": [13, 13, 18, 85, 85, 108, 108, 113, 143, 148, 148, 173, 173, 180, 180, 193, 213, 217, 352, 354, 367, 367, 369, 369], "ζ = 1/4*": [26, 26, 35, 75, 75, 99, 117, 117, 144, 144, 154, 175, 175, 180, 180, 189, 215, 218, 352, 354, 368, 368, 369, 369], "ζ = 3/8*": [38, 38, 52, 63, 63, 84, 125, 125, 139, 139, 165, 177, 177, 179, 179, 182, 216, 218, 352, 353, 368, 368, 369, 369], "ζ = 1/2": [51, 51, 51, 51, 68, 68, 133, 133, 133, 133, 174, 174, 178, 178, 178, 178, 218, 218, 352, 352, 368, 368, 368, 368]}}, "density_of_states": {"bin_width_cm-1": 20, "percent_of_modes": [0, 0, 1, 2, 5, 13, 7, 11, 18, 14, 3, 0, 0, 0, 0, 0, 5, 3, 17]}, "mean_frequency_cm-1": 200, "mean_frequency_by_element_cm-1": {"Zr": 166, "Sb": 137, "P": 333}, "debye_temperature_of_the_mean_frequency_K": 385, "widest_gap_cm-1": 113, "branch_groups": [{"branches": 18, "range_cm-1": [0, 218], "kinetic_energy_percent": {"Zr": 63, "Sb": 33}}, {"branches": 6, "range_cm-1": [331, 379], "kinetic_energy_percent": {"P": 88, "Zr": 12}}], "zero_point_energy_meV_per_atom": 37.3, "vibrational_free_energy_meV_per_atom": {"50 K": 37, "100 K": 34, "200 K": 18, "298 K": -8, "600 K": -130, "1000 K": -350}, "vibrational_entropy_J_per_K_mol_atoms": {"50 K": 2.2, "100 K": 8.9, "200 K": 21.1, "298 K": 29.8, "600 K": 46.4, "1000 K": 59.0}, "isochoric_heat_capacity_J_per_K_mol_atoms": {"50 K": 5.6, "100 K": 13.9, "200 K": 20.6, "298 K": 22.8, "600 K": 24.4, "1000 K": 24.7}, "isochoric_specific_heat_at_298_K_J_per_g_K": 0.272, "mean_on_site_force_constant_N_per_m": {"Zr": 168, "Sb": 146, "P": 213}, "rms_displacement_along_one_axis_at_298_K_Å": {"Zr": 0.067, "Sb": 0.068, "P": 0.067}, "rms_displacement_along_one_axis_at_0_K_Å": {"Zr": 0.036, "Sb": 0.034, "P": 0.044}, "rms_displacement_by_axis_at_298_K_Å": {"Zr": {"c": 0.063, "perpendicular to c": 0.069}, "Sb": {"c": 0.062, "perpendicular to c": 0.071}, "P": {"c": 0.071, "perpendicular to c": 0.065}}}, "ground_state": {"method": "r²SCAN", "program": "dft", "energy_above_hull_meV_per_atom": 0, "magnetic_order": "none"}, "notes_on_the_results": {"notes": ["The zone's boundary is listed only where a wave doubles the cell. The softest mode there has 53% of its kinetic energy on Zr and 39% on Sb, and moves the atoms mostly perpendicular to c."]}, "run_times": {"this_property": ["r²SCAN single point (8 atoms, 768 k-points): 24 s on 4 vCPUs (AMD EPYC).", "r²SCAN single point, 32 runs: from 24 s (8 atoms, 768 k-points) to 2.3 min (32 atoms, 192 k-points) on 16 vCPUs, summing to 40 min.", "phonopy, phonon spectrum and thermal properties from given force constants (8 atoms): 2 s on 4 vCPUs (Intel Xeon).", "phonopy, phonon density of states from given force constants (8 atoms): 3 s on 4 vCPUs (Intel Xeon).", "phonopy, phonon dispersion from given force constants (8 atoms): 2 s on 4 vCPUs (Intel Xeon).", "Together these used 11 vCPU-hours."]}}